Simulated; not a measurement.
{"series": "Ni on Ge's site in different crystals, at a charge of 0, as a scatterer of heat", "what_changes": "the host, in order of its own conductivity", "about": "These values are gathered from the members' own records, and the series may have further members that aren't given here. A pair of members is compared in the methods that have both. The methods disagree on it if two put it in opposite orders, each by more than any stated margin, and it's otherwise too close to tell if one is within that margin. Signs are counted likewise. A percentage is null where the mean size is within the margin. Agreement between methods doesn't show that they're right.", "quantities": [{"quantity": "the thermal resistivity that 1e20 defects per cm³ add at 300 K, in m K/kW", "methods_and_checks": ["Each value is from VASP's force constants in that method, our T-matrix for one defect, and phono3py's Boltzmann equation, with our own sum over the three lowest branches. HSE06 and PBEsol take part of their force constants from r²SCAN, so the three aren't independent. Scattering by free carriers is left out, and for dopants that give them the measured added resistivity is typically four times r²SCAN's. For other impurities r²SCAN's is typically off by a factor of 1.6, either way. Both missed our pass mark of 1.5. Defects nearly always lower the conductivity, so the tally of signs says little here."], "members": [{"member": "Ge", "note": "It's rough in r²SCAN, for a reason that its own record gives.", "r²SCAN": 34.4}, {"member": "ordered SiGe", "note": "It's rough in r²SCAN, for a reason that its own record gives.", "r²SCAN": 29.4}]}, {"quantity": "the fall in the conductivity, as a mean over directions, at 300 K with 1e20 defects per cm³, in per cent", "methods_and_checks": ["Each value is from VASP's force constants in that method, our T-matrix for one defect, and phono3py's Boltzmann equation, with our own sum over the three lowest branches. HSE06 and PBEsol take part of their force constants from r²SCAN, so the three aren't independent. Scattering by free carriers is left out, and for dopants that give them the measured added resistivity is typically four times r²SCAN's. For other impurities r²SCAN's is typically off by a factor of 1.6, either way. Both missed our pass mark of 1.5. Defects nearly always lower the conductivity, so the tally of signs says little here."], "members": [{"member": "Ge", "note": "It's rough in r²SCAN, for a reason that its own record gives.", "r²SCAN": 66.6}, {"member": "ordered SiGe", "note": "It's rough in r²SCAN, for a reason that its own record gives.", "r²SCAN": 79.0}]}, {"quantity": "the guest's mean stiffness against being moved alone, as a change in per cent from that of the atom that it replaces", "methods_and_checks": ["Each value is from VASP's force constants in that method, our T-matrix for one defect, and phono3py's Boltzmann equation, with our own sum over the three lowest branches. HSE06 and PBEsol take part of their force constants from r²SCAN, so the three aren't independent. Scattering by free carriers is left out, and for dopants that give them the measured added resistivity is typically four times r²SCAN's. For other impurities r²SCAN's is typically off by a factor of 1.6, either way. Both missed our pass mark of 1.5."], "members": [{"member": "Ge", "note": "It's rough in r²SCAN, for a reason that its own record gives.", "r²SCAN": -5.0}, {"member": "ordered SiGe", "note": "It's rough in r²SCAN, for a reason that its own record gives.", "r²SCAN": -5.0}]}]}